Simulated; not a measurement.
{"molecule": "HfCl", "what": "How hafnium monochloride ionises, takes up an electron and breaks into ions, in the gas", "formula": "ClHf", "about": "Each species is calculated as one molecule in vacuum, in its lowest form found. Molecules are chosen to fill series, and some have never been made.", "series": ["The ions of MCl, in the gas", "The ions of HfX, in the gas", "The ions of HfCpₙCl, in the gas", "The ions of HfHₙCl, in the gas", "The ions of HfFₙCl, in the gas", "The ions of HfClₙ, in the gas", "The ions of HfClBrₙ, in the gas", "The ions of HfCl(NH2)ₙ, in the gas", "The ions of HfCl(NMe2)ₙ, in the gas", "The ions of HfCl(OH)ₙ, in the gas", "The ions of HfCl(OMe)ₙ, in the gas", "Ions by the loss of Cl from MCl, in the gas", "Ions by the loss of X from HfX, in the gas", "Ions by the loss of Cl from HfCpₙCl, in the gas", "Ions by the loss of Cl from HfHₙCl, in the gas", "Ions by the loss of Cl from HfFₙCl, in the gas", "Ions by the loss of Cl from HfClₙ, in the gas", "Ions by the loss of Cl from HfClBrₙ, in the gas", "Ions by the loss of Cl from HfCl(NH2)ₙ, in the gas", "Ions by the loss of Cl from HfCl(NMe2)ₙ, in the gas", "Ions by the loss of Cl from HfCl(OH)ₙ, in the gas", "Ions by the loss of Cl from HfCl(OMe)ₙ, in the gas"], "method": {"program": "PySCF 2.15.1, with density fitting. Our own code converges most of its orbitals, by direct minimisation, moves the atoms, and does some of its sums in a faster order.", "structures": "Relaxed in ωB97X-D3(BJ) and def2-TZVP (def2-SVP on C and H past 12 atoms), with core potentials beyond Kr, and with diffuse s and p functions for an anion. Differences of its forces gave the harmonic vibrations. Hirshfeld's charges and spins rest on spherical, spin-restricted Hartree–Fock atoms in their ground configurations, with fractional fillings.", "search": "A neutral's shapes, conformers and spins were searched with the learned potential OrbMol-v2, and then with DFT. Each ion was relaxed in its likely spins, first in def2-SVP, from the neutral's structure, from forms that the potential proposed and, with up to 8 atoms, from stretched and bent ones. It's the lowest form that any start reached, even if its bonds changed. Other isomers weren't searched for, and may lie lower.", "energies": "Differences of single points on those structures, with all electrons and scalar relativity (X2C), in x2c-TZVPPall with diffuse s, p and d functions (on H, x2c-TZVPall with a diffuse s). Each electronic state is the lowest found in ωB97X-D3(BJ), and the other methods start from it. Open shells are unrestricted, and so is a singlet where that was found to lower it. The main method is ωB97M-V, whose VV10 term is added after convergence, and B2GP-PLYP is a double hybrid. Each species has the spin that is lowest in ωB97M-V, unless all three other functionals put another lower. PBE0, and r²SCAN more so, tend to spread a hole or an extra electron too widely, which makes such ions too stable. An anion counts only if it holds its electron, in ωB97M-V and at its own structure, since the energy of one that doesn't depends on the basis.", "CCSD(T)": "On BHandHLYP's determinant of the same state, in x2c-QZVPPall with diffuse s to f functions (on H, x2c-TZVPPall with diffuse s and p). The empty orbitals are cut to the natural ones with fillings over about 10⁻⁴, and MP2 adds the rest. The valence is correlated, with the outer core of groups 1 to 12 and the filled d shell of groups 13 and 14. It isn't extrapolated to a complete basis.", "shared_terms": "Every method's value includes the same spin–orbit shift, from two-component X2C with Boettger's screening, in a split-valence basis, with 30% exact and 70% non-collinear Slater exchange, whose spin part is scaled where a transition metal's spin would otherwise change. In tests that scaling itself lowered a state by up to 0.14 eV (2% of an ionisation energy), and which states had it isn't recorded. The shift can also miss much of a degenerate level's lowering, which matters most in small radicals of heavy metals. Adiabatic values and thresholds are for 0 K, with the same unscaled zero-point energies. Vertical ones have none. An affinity is positive where the anion lies below the neutral.", "neutrals_whose_search_was_refined_in_PBE0-D3(BJ)_in_dft": ["HfCl"]}, "checks_against_measurements": ["On 24 measured vertical ionisation energies of transition metals' compounds (d⁰ and d¹⁰ halides and oxides, metallocenes and two carbonyls), ωB97M-V is off by a mean of 0.22 eV (2.3%), which passes the limit of 5% that was set beforehand, as do its trends. It had no case like this one, so this counts as unchecked.", "On 23 measured adiabatic ionisation energies of transition metals' compounds (small oxides, carbonyls, Cp compounds and three monofluorides), ωB97M-V is off by a mean of 0.22 eV (2.9%), which passes the limit of 5% that was set beforehand, as do its trends. It had no case like this one, so this counts as unchecked.", "On 36 measured adiabatic electron affinities of transition metals' compounds (mostly oxides and carbonyls, with only two halides), ωB97M-V is off by a mean of 0.20 eV (9.8%), which passes the limit of 12% that was set beforehand, as do its trends. It had no case like this one, so this counts as unchecked.", "On 14 measured vertical detachment energies (two thirds of them of metal halides' closed-shell anions), ωB97M-V is off by a mean of 0.13 eV (2.7%), but that is too few to judge. It gave no value for 1 more. Its mean signed error is -2.0%, and its largest is 0.22 eV. Its differences between related molecules are 17% off, and 5 of the 5 that are clearly not zero have the right sign. The other methods' mean errors are PBE0-D3(BJ) 11.1% on 14, r²SCAN-D4 15.0% on 14, B2GP-PLYP-D3(BJ) 5.4% on 14, CCSD(T) 1.2% on 14.", "On 16 measured thresholds of dissociative ionisation (of halomethanes, three hydrides and three carbonyls), ωB97M-V is off by a mean of 0.25 eV (2.1%), which passes the limit of 3% that was set beforehand, as do its trends. It had no case like this one, so this counts as unchecked.", "Vertical affinities and the other thresholds have no check of their own."], "check_of_the_search": "120 of these molecules, of up to 25 atoms, were drawn at random and calculated again from other starts, with twice the search. Of 63 main-group ones, 59 kept their ionisation energies and adiabatic affinity within 0.05 eV (about 0.5% of an ionisation energy), and in 1 a value changed by over 0.2 eV or only one search found the ion. Of 57 with a transition metal, 54 kept their ionisation energies and adiabatic affinity within 0.05 eV (about 0.5% of an ionisation energy), and in none a value changed by over 0.2 eV or only one search found the ion.", "check_in_a_second_code": "Psi4 1.11 repeated ωB97M-V's single points for 56 small molecules drawn at random, from its own first guess and with no search for the electronic state. Of 99 adiabatic ionisation energies and affinities, 88 agree within 0.02 eV (about 0.2% of an ionisation energy, or 1% of an affinity), and 9 differ by over 0.1 eV. In 8 of those Psi4's total energies are the higher, as they would be if it stopped in a higher state. The median difference is 0.3 meV. ", "doubts": ["One determinant may give only part of the spin–orbit lowering of the free Hf, so thresholds that produce it may be too high.", "One determinant may give only part of the spin–orbit lowering of the free Hf⁺, so thresholds that produce it may be too high.", "Some of these results are doubtful; see the notes after them."], "ionisation": {"vertical_ionisation_energy": {"eV": {"ωB97M-V": 7.12, "PBE0-D3(BJ)": 7.05, "r²SCAN-D4": 6.94, "B2GP-PLYP-D3(BJ)": 7.09, "CCSD(T)": 7.19}, "agreement": "They agree on its sign, and span 0.25 eV (4% of ωB97M-V's).", "of_which_eV": {"spin–orbit": 0.11}}, "adiabatic_ionisation_energy": {"eV": {"ωB97M-V": 6.98, "PBE0-D3(BJ)": 6.92, "r²SCAN-D4": 6.83, "B2GP-PLYP-D3(BJ)": 6.97, "CCSD(T)": 7.07}, "agreement": "They agree on its sign, and span 0.24 eV (3% of ωB97M-V's).", "of_which_eV": {"zero-point": 0.01, "spin–orbit": 0.11}}, "the_ion's_relaxation_from_the_neutral's_structure_in_ωB97M-V_eV": -0.14, "the_orbital_that_is_emptied_in_ωB97M-V": {"percent_on": {"Hf 5d": 79, "Hf 6s": 11, "beyond the free atoms' filled and partly filled shells": 10}, "rms_radius_Å": 1.4, "note": "One of the two states is a broken-symmetry singlet, which can make this orbital too local.", "without_that_electron_it_is_a": "singlet"}}, "attachment": {"vertical_electron_affinity": {"eV": {"ωB97M-V": 0.3, "PBE0-D3(BJ)": 0.52, "r²SCAN-D4": 0.62, "B2GP-PLYP-D3(BJ)": 0.36, "CCSD(T)": 0.37}, "agreement": "They agree on its sign, and span 0.32 eV (107% of ωB97M-V's).", "of_which_eV": {"spin–orbit": -0.07}}, "adiabatic_electron_affinity": {"eV": {"ωB97M-V": 0.33, "PBE0-D3(BJ)": 0.51, "r²SCAN-D4": 0.6, "B2GP-PLYP-D3(BJ)": 0.36, "CCSD(T)": 0.38}, "agreement": "They agree on its sign, and span 0.27 eV (82% of ωB97M-V's).", "of_which_eV": {"zero-point": 0.01, "spin–orbit": -0.14}}, "anion's_vertical_detachment_energy": {"eV": {"ωB97M-V": 0.44, "PBE0-D3(BJ)": 0.65, "r²SCAN-D4": 0.74, "B2GP-PLYP-D3(BJ)": 0.48, "CCSD(T)": 0.49}, "agreement": "They agree on its sign, and span 0.30 eV (68% of ωB97M-V's).", "of_which_eV": {"spin–orbit": -0.15}}, "the_ion's_relaxation_from_the_neutral's_structure_in_ωB97M-V_eV": -0.09, "the_extra_electron's_orbital_in_the_relaxed_anion_in_ωB97M-V": {"percent_on": {"Hf 5d": 87, "beyond the free atoms' filled and partly filled shells": 11}, "rms_radius_Å": 1.7, "without_that_electron_it_is_a": "doublet"}}, "breaking": {"a_threshold_is": "The least energy that an electron has to bring, for two parts at rest in their lowest forms. An ion can appear later than that, since no barrier or rate of breaking is calculated, and attachment happens only at the molecule's resonances, which aren't calculated either. A negative threshold means that the step gives out energy. To break a bond into neutrals or an ion pair, an electron usually has to excite the molecule first, which can take several eV more than the energy given. Only the breaks that are listed were calculated, and another, such as one within a ligand or the loss of H2 or HX, may need less.", "breaks": [{"parts": [{"species": "Hf", "name": "hafnium atom", "spins": {"Hf": "triplet", "Hf⁺": "doublet"}, "in_ωB97M-V_eV": {"adiabatic ionisation energy": 6.46}, "notes": ["No form of Hf⁻ was found that holds its electron and lies less than 1 eV above Hf, in ωB97X-D3(BJ) and without zero-point energy."]}, {"species": "Cl", "name": "chlorine atom", "spins": {"Cl": "doublet", "Cl⁺": "triplet", "Cl⁻": "singlet"}, "in_ωB97M-V_eV": {"adiabatic ionisation energy": 12.99, "adiabatic electron affinity": 3.59}}], "thresholds": [{"bond dissociation energy at 0 K": "HfCl → Hf + Cl", "eV": {"ωB97M-V": 5.08, "PBE0-D3(BJ)": 5.04, "r²SCAN-D4": 5.12, "B2GP-PLYP-D3(BJ)": 5.08, "CCSD(T)": 5.11}, "agreement": "They agree on its sign, and span 0.08 eV (2% of ωB97M-V's).", "of_which_eV": {"zero-point": -0.02, "spin–orbit": -0.01}}, {"dissociative ionisation": "e⁻ + HfCl → Hf⁺ + Cl + 2 e⁻", "eV": {"ωB97M-V": 11.53, "PBE0-D3(BJ)": 11.62, "r²SCAN-D4": 11.66, "B2GP-PLYP-D3(BJ)": 11.58, "CCSD(T)": 11.55}, "agreement": "They agree on its sign, and span 0.13 eV (1% of ωB97M-V's).", "of_which_eV": {"zero-point": -0.02, "spin–orbit": -0.19}, "dissociation_energy_of_HfCl⁺_into_these_in_ωB97M-V_eV": 4.55}, {"dissociative ionisation": "e⁻ + HfCl → Hf + Cl⁺ + 2 e⁻", "eV": {"ωB97M-V": 18.06, "PBE0-D3(BJ)": 18.02, "r²SCAN-D4": 18.14, "B2GP-PLYP-D3(BJ)": 17.97, "CCSD(T)": 18.01}, "agreement": "They agree on its sign, and span 0.17 eV (1% of ωB97M-V's).", "of_which_eV": {"zero-point": -0.02, "spin–orbit": 0.02}, "dissociation_energy_of_HfCl⁺_into_these_in_ωB97M-V_eV": 11.08}, {"dissociative attachment": "e⁻ + HfCl → Hf + Cl⁻", "eV": {"ωB97M-V": 1.49, "PBE0-D3(BJ)": 1.52, "r²SCAN-D4": 1.54, "B2GP-PLYP-D3(BJ)": 1.57, "CCSD(T)": 1.59}, "agreement": "They agree on its sign, and span 0.10 eV (7% of ωB97M-V's).", "of_which_eV": {"zero-point": -0.02, "spin–orbit": 0.03}, "dissociation_energy_of_HfCl⁻_into_these_in_ωB97M-V_eV": 1.82}, {"ion pair": "e⁻ + HfCl → Hf⁺ + Cl⁻ + e⁻", "eV": {"ωB97M-V": 7.95, "PBE0-D3(BJ)": 8.1, "r²SCAN-D4": 8.09, "B2GP-PLYP-D3(BJ)": 8.07, "CCSD(T)": 8.02}, "agreement": "They agree on its sign, and span 0.15 eV (2% of ωB97M-V's).", "of_which_eV": {"zero-point": -0.02, "spin–orbit": -0.15}}]}], "notes": ["In ωB97M-V the lowest dissociative ionisation here is e⁻ + HfCl → Hf⁺ + Cl + 2 e⁻, at 11.53 eV. It's the lowest in the other methods too."]}, "structures": [{"species": "HfCl", "spin": "doublet", "⟨S²⟩_in_ωB97M-V": 0.77, "in_ωB97X-D3(BJ)": {"parts": [{"part": "Hf", "count": 1, "Hirshfeld_charge_e": 0.2, "Hirshfeld_spin": 1.0}, {"part": "Cl", "count": 1, "distances_Å": {"Hf–Cl": 2.31}, "Hirshfeld_charge_e": -0.2, "Hirshfeld_spin": 0.0}], "zero_point_energy_eV": 0.024, "harmonic_wavenumbers_cm⁻¹": "384", "atoms_Å": "Hf 0.000 0.000 0.000; Cl 0.050 0.839 2.152"}}, {"species": "HfCl⁺", "spin": "singlet", "⟨S²⟩_in_ωB97M-V": 0.39, "spins_relaxed": ["singlet", "triplet"], "electronic_energies_of_other_low_spins_over_this_one_eV": {"triplet": {"ωB97M-V": 0.36, "PBE0-D3(BJ)": 0.13, "r²SCAN-D4": 0.09, "B2GP-PLYP-D3(BJ)": 0.21}}, "starts_relaxed": {"by DFT": 8}, "in_ωB97X-D3(BJ)": {"parts": [{"part": "Hf", "count": 1, "Hirshfeld_charge_e": 0.99, "Hirshfeld_spin": 0.0}, {"part": "Cl", "count": 1, "distances_Å": {"Hf–Cl": 2.205}, "Hirshfeld_charge_e": 0.01, "Hirshfeld_spin": 0.0}], "zero_point_energy_eV": 0.029, "harmonic_wavenumbers_cm⁻¹": "467", "atoms_Å": "Hf 0.000 0.000 0.000; Cl 0.015 0.756 2.072"}}, {"species": "HfCl⁻", "spin": "triplet", "⟨S²⟩_in_ωB97M-V": 2.01, "spins_relaxed": ["singlet", "triplet", "quintet"], "electronic_energies_of_other_low_spins_over_this_one_eV": {"singlet": {"ωB97M-V": 0.21, "PBE0-D3(BJ)": 0.19, "r²SCAN-D4": 0.11, "B2GP-PLYP-D3(BJ)": 0.13, "note": "This is a mixture of spins (⟨S²⟩ is 1.00 in ωB97M-V), so the pure singlet's gap may differ much. It's probably about twice as large."}}, "starts_relaxed": {"by DFT": 9}, "in_ωB97X-D3(BJ)": {"parts": [{"part": "Hf", "count": 1, "Hirshfeld_charge_e": -0.6, "Hirshfeld_spin": 1.96}, {"part": "Cl", "count": 1, "distances_Å": {"Hf–Cl": 2.449}, "Hirshfeld_charge_e": -0.4, "Hirshfeld_spin": 0.04}], "zero_point_energy_eV": 0.017, "harmonic_wavenumbers_cm⁻¹": "276", "atoms_Å": "Hf 0.000 0.000 0.000; Cl 0.064 0.869 2.289"}}], "notes_on_the_results": {"doubts": ["The spin–orbit shift, which is only rough for a transition metal's ions, is 0.19 eV for e⁻ + HfCl → Hf⁺ + Cl + 2 e⁻ (and over 0.1 eV for the vertical ionisation energy, the adiabatic ionisation energy, the adiabatic electron affinity, the anion's vertical detachment energy and 1 more threshold).", "In the reference determinant of B2GP-PLYP-D3(BJ), HfCl is a mixture of spins (⟨S²⟩ is 0.90, against 0.75 for a pure doublet), which makes B2GP-PLYP-D3(BJ) less sure.", "In ωB97M-V, HfCl⁺ is a mixture of spins (⟨S²⟩ is 0.39, against 0.00 for a pure singlet), and no energy is corrected for that.", "In ωB97M-V, Hf⁺ is a mixture of spins (⟨S²⟩ is 0.91, against 0.75 for a pure doublet), and no energy is corrected for that.", "In ωB97M-V, HfCl⁺ at the neutral's structure is a mixture of spins (⟨S²⟩ is 0.46, against 0.00 for a pure singlet), and no energy is corrected for that.", "The lowest state of HfCl⁻ at the neutral's structure differs from the neutral's by more than one electron's orbital, so a spectrum's first strong band may be another's.", "In the reference determinant of B2GP-PLYP-D3(BJ), HfCl at the anion's structure is a mixture of spins (⟨S²⟩ is 0.94, against 0.75 for a pure doublet), which makes B2GP-PLYP-D3(BJ) less sure."]}, "run_times": ["ωB97X-D3(BJ) relaxations of a neutral species, with its vibrations, and its single points in four functionals and with spin–orbit coupling, and its ions at that structure, its Hartree–Fock orbitals and its dipole in small fields, in PySCF, 3 runs (1 to 2 atoms): 20 to 431 s each on 4 vCPUs (AMD EPYC).", "CCSD(T) in a quadruple-zeta basis, in PySCF, 8 runs (1 to 2 atoms): 6 to 240 s each on 4 vCPUs (AMD EPYC, Intel Xeon).", "ωB97X-D3(BJ) relaxations of a cation, with its vibrations, and its single points in four functionals and with spin–orbit coupling, in PySCF, 3 runs (1 to 2 atoms): 14 to 208 s each on 4 vCPUs (AMD EPYC).", "ωB97X-D3(BJ) relaxations of an anion, with its vibrations, and its single points in four functionals and with spin–orbit coupling, in PySCF, 2 runs (1 to 2 atoms): 13 to 401 s each on 4 vCPUs (AMD EPYC).", "ωB97X-D3(BJ) relaxations of an anion, in PySCF (1 atoms): 20 s on 4 vCPUs (AMD EPYC).", "a repeat of two charges' ωB97M-V single points, for the orbital between them, in PySCF (2 atoms): 30 s on 4 vCPUs (AMD EPYC)."]}